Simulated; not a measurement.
{"material": "Os on Ga₂AsSb(110)", "family": "semiconductors under one contact", "design": {"semiconductor": "Ga2AsSb", "face": "(110)", "contact": "Os"}, "name": "Os on Ga₂AsSb(110)", "semiconductor": "Ga2AsSb", "semiconductor_face": "(110)", "contact": "Os", "contact_structure": "hcp", "contact_space_group": "P6_3/mmc", "spin": "none, so any magnetic order is left out", "terminating_element": null, "segregated_element": null, "method": "Periodic cells of alternating semiconductor and contact, each with two interfaces and its own orientation of the contact, which takes the strain. The learned potential PET-MAD chose each cell's endings and arrangement. Our DFT code then relaxed all but the semiconductor's middle in r²SCAN (PAW, 480 eV). A barrier joins r²SCAN's Fermi level to the bulk's HSE06 band edges through the electrostatic potential in that middle, with spin–orbit coupling in the valence edge. It and the interface energy are means of the cell's two interfaces. The interface energy is against the bulk semiconductor and the strained contact, whose strain energy is the learned potential's, at the chemical potentials given, which are in the middle of any range that is left free, and against the pure element for any added atoms. That with no reservoir has each cell at the potentials that favour it least, of those that the two crystals allow with the difference between the two mixed elements held as given. A relaxation has settled once its forces are under 0.12 eV/Å and the next step promises under 0.03 eV, or once they are under 0.35 eV/Å and two steps have gained under 0.03 eV.", "check_against_measurements": {"summary": "The calculated electron barriers were compared with 84 published values, for cleanly laid metals and a few silicides on 16 semiconductors, and their difference between two semiconductors under one contact was 0.42 eV off (root mean square), or 0.38 eV without two partly finished cases. Diamond, SiC, GaN and ZnO were then set aside, as their barriers had been 0.6 to 1.2 eV off in separate checks of changing the contact, and on the other eleven it was 0.30 eV off, against 0.58 eV for predicting none, with barriers that were 0.16 eV too low on average, and nearly 0.4 eV on ZnS, ZnTe and CdTe. The difference between two contacts on one III–V crystal was worse than predicting none, and so was that between two nitrides or other such compounds on Si or Ge. On Ge, counting a later comparison, six of the seven contacts that were calculated under 0.35 eV measure 0.49 to 0.60. The ordered alloys, InAs, GaSb, AlSb, AlP, BP, BAs, BeTe, CdSe, the polar faces of CdS, compound contacts on any of these but Si and Ge, hole barriers, interface energies and the effect of changing the face are unchecked.", "properties": {"electron barrier": {"bar": "missed, with an error in a change of 0.42 eV, against a bar of 0.40 and 1.50 for predicting no change, once two partly finished cases are counted", "least_change_taken_as_resolved": "0.45 eV"}}, "failed": {"a barrier's change between two contacts on one III–V crystal": "an error in a change of 0.22 eV, against a bar of 0.40 and 0.17 for predicting no change", "a barrier's change between two nitrides or other such compounds on Si or Ge": "an error in a change of 0.36 eV, against a bar of 0.40 and 0.26 for predicting no change"}}, "notes": ["with one cell, the barrier is that of the arrangement found, and another search could give a different one", "arsenic's chemical potential is against its layers as r²SCAN relaxed them, which lie much further apart than in grey arsenic", "every interface is clean and at 0 K; the search lets the outer 3 to 4 Å of each crystal mix, which for a reactive metal can take up most or all of the contact, as that may be only 11 Å thick", "the search is short and can miss the lowest arrangement, and the barriers have no image lowering or band bending", "the k-mesh is shifted to leave out the zone's centre, so states at a band's very edge aren't sampled; a negative barrier means that the Fermi level lies in the band, and its size is rough", "VASP supplied the band edges' small steps from the k-mesh to the true extrema, and the spin–orbit shift", "the two mixed elements' chemical potentials differ as the energies of formation of GaAs and GaSb do, or as nearly as the contact allows", "Ga₂AsSb is an ordered crystal, which stands for the alloy with equal parts", "a parent compound's calculated gap is 0.2 to 0.4 eV too narrow, so this crystal's is probably narrower than the real alloy's"], "caution": "Some of these results are doubtful; see the notes after them.", "electron_barrier_eV": 0.15, "hole_barrier_eV": 0.26, "hse06_band_gap_eV": 0.41, "interface_energy_J_per_m2": 1.4, "interface_energy_with_no_reservoir_J_per_m2": 1.41, "values_are": "means over the cells", "cells_without_a_result": 0, "barrier_standard_error_eV": 0.28, "barrier_standard_error_is": "from the difference between a cell's two interfaces", "chemical_potentials_against_the_elements_eV": {"Ga": -0.2, "As": -0.63, "Sb": -0.2, "Os": 0.0}, "cells": [{"contact_face": "(0001)", "contact_strains_percent": [1.7, -0.4], "area_angstrom2": 98.6, "formula": "As24Ga53Os105Sb28", "electron_barrier_eV": 0.15, "hole_barrier_eV": 0.26, "interface_energy_J_per_m2": 1.4, "rough_electron_barriers_at_the_semiconductors_upper_and_lower_faces_from_the_field_in_its_middle_eV": [0.43, -0.13], "k_mesh": [4, 2, 1], "largest_force_eV_per_angstrom": 0.05, "relaxation_settled": true, "thickest_mixed_layer_angstrom": 0.0, "contact_atoms": 105, "contact_atoms_over_3.6_angstrom_from_the_semiconductors": 75, "structure_from_the_learned_potential": {"lattice_angstrom": [[-8.351, 0.0, 0.0], [-4.176, -11.811, 0.0], [-4.278, -2.968, 42.438]], "species": ["Os", "Os", "Os", "Os", "Os", "Os", "Os", "Os", "Os", "Os", "Os", "Os", "Os", "Os", "Os", "Os", "Os", "Os", "Os", "Os", "Os", "Os", "Os", "Os", "Os", "Os", "Os", "Os", "Os", "Os", "Ga", "Ga", "Ga", "Ga", "Ga", "Sb", "Sb", "Sb", "Sb", "Ga", "As", "As", "As", "As", "Ga", "Ga", "Ga", "Ga", "Ga", "Ga", "Ga", "Sb", "Sb", "Sb", "Sb", "As", "Ga", "As", "Ga", "As", "Ga", "As", "Ga", "Ga", "Sb", "Ga", "Sb", "Ga", "Sb", "Ga", "Sb", "As", "Ga", "As", "Ga", "As", "Ga", "As", "Ga", "Ga", "Sb", "Ga", "Sb", "Ga", "Sb", "Ga", "Sb", "As", "Ga", "As", "Ga", "As", "Ga", "As", "Ga", "Ga", "Sb", "Ga", "Sb", "Ga", "Sb", "Ga", "Sb", "As", "As", "As", "As", "Ga", "Ga", "Ga", "Ga", "Sb", "Ga", "Ga", "Ga", "Ga", "Sb", "Sb", "Sb", "Ga", "Ga", "Ga", "As", "As", "As", "Sb", "Sb", "Ga", "Sb", "Sb", "Ga", "Ga", "Ga", "Ga", "As", "Os", "Os", "Os", "Os", "Os", "Os", "Os", "Os", "Os", "Os", "Os", "Os", "Os", "Os", "Os", "Os", "Os", "Os", "Os", "Os", "Os", "Os", "Os", "Os", "Os", "Os", "Os", "Os", "Os", "Os", "Os", "Os", "Os", "Os", "Os", "Os", "Os", "Os", "Os", "Os", "Os", "Os", "Os", "Os", "Os", "Os", "Os", "Os", "Os", "Os", "Os", "Os", "Os", "Os", "Os", "Os", "Os", "Os", "Os", "Os", "Os", "Os", "Os", "Os", "Os", "Os", "Os", "Os", "Os", "Os", "Os", "Os", "Os", "Os", "Os"], "cartesian_positions_angstrom": [[-6.259, -5.752, -16.025], [-4.863, -3.376, -16.01], [-7.655, -3.376, -16.009], [-4.858, -8.102, -15.993], [-6.259, -1.029, -15.989], [-7.66, -8.103, -15.992], [-3.472, -5.753, -15.985], [-9.047, -5.753, -15.985], [-6.26, -10.464, -15.966], [-9.046, -10.467, -15.961], [-11.825, -10.466, -15.962], [-2.084, -3.367, -15.953], [-0.708, -1.017, -15.944], [-3.46, -1.017, -15.944], [-10.435, -8.101, -15.926], [-6.257, -4.16, -13.933], [-6.258, -8.862, -13.912], [-3.495, -4.166, -13.912], [-9.021, -4.168, -13.912], [-10.435, -11.264, -13.894], [-7.625, -1.815, -13.879], [-4.89, -1.814, -13.88], [-4.87, -6.525, -13.875], [-7.647, -6.524, -13.875], [-7.671, -11.218, -13.842], [-4.849, -11.218, -13.842], [-3.484, -8.887, -13.837], [-9.032, -8.886, -13.839], [-10.434, -6.493, -13.838], [-2.082, -1.819, -13.748], [-6.26, -2.678, -11.875], [-8.956, -7.082, -11.789], [-3.56, -7.076, -11.789], [-3.826, -0.942, -11.775], [-8.69, -0.939, -11.775], [-2.083, -3.723, -11.736], [-6.26, -5.662, -11.718], [-10.435, -9.834, -11.706], [-6.261, -10.294, -11.692], [-6.258, -2.727, -9.464], [-8.416, -7.46, -9.374], [-4.098, -7.463, -9.375], [-4.139, -1.394, -9.316], [-8.377, -1.392, -9.315], [-6.259, -8.743, -9.463], [-2.082, -2.744, -9.218], [-10.432, -8.863, -9.201], [-8.323, -6.001, -7.32], [-4.201, -6.002, -7.321], [-4.11, -0.068, -7.249], [-8.413, -0.066, -7.248], [-6.262, -4.386, -7.413], [-6.262, -10.268, -7.33], [-2.086, -4.48, -7.292], [-10.436, -10.447, -7.204], [-8.351, -7.381, -5.22], [-10.439, -8.755, -5.22], [-4.176, -7.381, -5.22], [-6.264, -8.755, -5.22], [-4.176, -1.476, -5.22], [-6.264, -2.85, -5.22], [-8.351, -1.476, -5.22], [-2.088, -2.85, -5.22], [-8.351, -6.008, -3.132], [-10.439, -10.334, -3.132], [-4.176, -6.008, -3.132], [-6.264, -10.334, -3.132], [-4.176, -0.103, -3.132], [-6.264, -4.429, -3.132], [-8.351, -0.103, -3.132], [-2.088, -4.429, -3.132], [-8.351, -7.381, -1.044], [-10.439, -8.755, -1.044], [-4.176, -7.381, -1.044], [-6.264, -8.755, -1.044], [-4.176, -1.476, -1.044], [-6.264, -2.85, -1.044], [-8.351, -1.476, -1.044], [-2.088, -2.85, -1.044], [-8.351, -6.008, 1.044], [-10.439, -10.334, 1.044], [-4.176, -6.008, 1.044], [-6.264, -10.334, 1.044], [-4.176, -0.103, 1.044], [-6.264, -4.429, 1.044], [-8.351, -0.103, 1.044], [-2.088, -4.429, 1.044], [-8.351, -7.381, 3.132], [-10.439, -8.755, 3.132], [-4.176, -7.381, 3.132], [-6.264, -8.755, 3.132], [-4.176, -1.476, 3.132], [-6.264, -2.85, 3.132], [-8.351, -1.476, 3.132], [-2.088, -2.85, 3.132], [-8.351, -6.008, 5.22], [-10.439, -10.334, 5.22], [-4.176, -6.008, 5.22], [-6.264, -10.334, 5.22], [-4.176, -0.103, 5.22], [-6.264, -4.429, 5.22], [-8.351, -0.103, 5.22], [-2.088, -4.429, 5.22], [-4.158, -7.438, 7.211], [-8.354, -7.432, 7.285], [-8.376, -1.458, 7.327], [-4.162, -1.4, 7.345], [-6.261, -2.781, 7.273], [-6.24, -8.792, 7.329], [-2.125, -2.892, 7.36], [-10.438, -8.825, 7.363], [-6.244, -4.575, 9.204], [-8.224, 0.133, 9.264], [-8.41, -11.568, 9.291], [-8.4, -6.056, 9.36], [-4.328, -6.385, 9.438], [-2.256, -4.645, 9.408], [-6.168, -10.141, 9.574], [-10.446, -10.007, 9.687], [-6.166, -2.847, 11.086], [-5.326, -7.993, 11.13], [-2.088, -2.702, 11.143], [-4.212, -1.369, 11.211], [-8.238, -1.493, 11.234], [-7.67, -7.078, 11.594], [-10.577, -10.097, 13.382], [-6.374, -11.186, 13.454], [-4.917, -8.653, 13.506], [-5.339, -3.897, 13.518], [-1.88, -3.793, 13.57], [-4.719, -0.892, 13.595], [-8.088, -8.488, 13.607], [-7.752, -5.666, 13.621], [-7.985, -1.004, 13.623], [-3.397, -6.5, 13.706], [-6.365, -0.044, 15.531], [-3.58, -4.739, 15.526], [-6.369, -9.456, 15.588], [-4.966, -7.124, 15.673], [-9.194, -9.475, 15.684], [-3.553, -9.482, 15.68], [-4.972, -2.382, 15.69], [-0.808, -0.055, 15.693], [-3.561, -0.06, 15.697], [-6.413, -4.79, 15.709], [-9.091, -4.779, 15.716], [-10.499, -7.138, 15.725], [-7.77, -2.399, 15.734], [-7.758, -7.117, 15.746], [-2.175, -2.364, 15.748], [-3.571, -6.323, 17.764], [-11.912, -11.078, 17.764], [-9.164, -11.079, 17.772], [-6.362, -1.61, 17.775], [-2.2, -3.99, 17.78], [-4.983, -8.709, 17.777], [-4.961, -3.994, 17.789], [-6.359, -11.049, 17.797], [-10.543, -8.719, 17.8], [-7.746, -8.724, 17.808], [-0.782, -1.618, 17.811], [-3.591, -1.62, 17.818], [-7.752, -3.989, 17.827], [-6.346, -6.354, 17.826], [-9.139, -6.34, 17.832], [-0.788, -0.038, 19.964], [-3.58, -0.038, 19.963], [-2.185, -2.41, 19.973], [-6.361, -0.045, 19.963], [-4.977, -2.408, 19.969], [-3.577, -4.767, 19.965], [-7.745, -2.402, 19.983], [-6.352, -4.768, 19.976], [-4.954, -7.133, 19.967], [-9.152, -4.762, 19.982], [-7.748, -7.136, 19.976], [-6.357, -9.492, 19.97], [-10.545, -7.128, 19.971], [-9.146, -9.5, 19.964], [-3.583, -9.499, 19.962], [-0.794, -1.624, 22.129], [-3.58, -1.625, 22.126], [-2.189, -3.986, 22.133], [-6.36, -1.625, 22.134], [-4.97, -3.984, 22.132], [-3.58, -6.346, 22.128], [-7.749, -3.985, 22.132], [-6.357, -6.348, 22.126], [-4.97, -8.712, 22.124], [-9.143, -6.349, 22.126], [-7.752, -8.714, 22.125], [-6.36, -11.076, 22.126], [-10.539, -8.714, 22.116], [-9.144, -11.077, 22.126], [-11.93, -11.076, 22.125], [-0.802, -0.046, 24.286], [-3.568, -0.046, 24.286], [-2.186, -2.406, 24.286], [-6.361, -0.047, 24.283], [-4.969, -2.408, 24.295], [-3.587, -4.763, 24.282], [-7.753, -2.408, 24.295], [-6.36, -4.766, 24.294], [-4.978, -7.132, 24.279], [-9.135, -4.763, 24.28], [-7.742, -7.132, 24.278], [-6.361, -9.502, 24.279], [-10.537, -7.131, 24.27], [-9.139, -9.496, 24.272], [-3.583, -9.496, 24.272]]}, "structure_relaxed_in_r2scan": {"lattice_angstrom": [[-8.351, 0.0, 0.0], [-4.176, -11.811, 0.0], [-4.279, -2.957, 42.388]], "species": ["Os", "Os", "Os", "Os", "Os", "Os", "Os", "Os", "Os", "Os", "Os", "Os", "Os", "Os", "Os", "Os", "Os", "Os", "Os", "Os", "Os", "Os", "Os", "Os", "Os", "Os", "Os", "Os", "Os", "Os", "Ga", "Ga", "Ga", "Ga", "Ga", "Sb", "Sb", "Sb", "Sb", "Ga", "As", "As", "As", "As", "Ga", "Ga", "Ga", "Ga", "Ga", "Ga", "Ga", "Sb", "Sb", "Sb", "Sb", "As", "Ga", "As", "Ga", "As", "Ga", "As", "Ga", "Ga", "Sb", "Ga", "Sb", "Ga", "Sb", "Ga", "Sb", "As", "Ga", "As", "Ga", "As", "Ga", "As", "Ga", "Ga", "Sb", "Ga", "Sb", "Ga", "Sb", "Ga", "Sb", "As", "Ga", "As", "Ga", "As", "Ga", "As", "Ga", "Ga", "Sb", "Ga", "Sb", "Ga", "Sb", "Ga", "Sb", "As", "As", "As", "As", "Ga", "Ga", "Ga", "Ga", "Sb", "Ga", "Ga", "Ga", "Ga", "Sb", "Sb", "Sb", "Ga", "Ga", "Ga", "As", "As", "As", "Sb", "Sb", "Ga", "Sb", "Sb", "Ga", "Ga", "Ga", "Ga", "As", "Os", "Os", "Os", "Os", "Os", "Os", "Os", "Os", "Os", "Os", "Os", "Os", "Os", "Os", "Os", "Os", "Os", "Os", "Os", "Os", "Os", "Os", "Os", "Os", "Os", "Os", "Os", "Os", "Os", "Os", "Os", "Os", "Os", "Os", "Os", "Os", "Os", "Os", "Os", "Os", "Os", "Os", "Os", "Os", "Os", "Os", "Os", "Os", "Os", "Os", "Os", "Os", "Os", "Os", "Os", "Os", "Os", "Os", "Os", "Os", "Os", "Os", "Os", "Os", "Os", "Os", "Os", "Os", "Os", "Os", "Os", "Os", "Os", "Os", "Os"], "cartesian_positions_angstrom": [[-6.258, -5.756, -16.011], [-4.857, -3.389, -16.003], [-7.659, -3.386, -15.997], [-4.864, -8.114, -15.984], [-6.258, -1.033, -15.988], [-7.651, -8.114, -15.985], [-3.477, -5.75, -15.976], [-9.039, -5.751, -15.975], [-6.26, -10.465, -15.969], [-9.038, -10.474, -15.956], [-11.831, -10.476, -15.953], [-2.082, -3.383, -15.96], [-0.705, -1.028, -15.944], [-3.462, -1.027, -15.949], [-10.434, -8.112, -15.942], [-6.256, -4.158, -13.939], [-6.26, -8.879, -13.903], [-3.475, -4.158, -13.906], [-9.041, -4.159, -13.903], [-10.432, -11.256, -13.908], [-7.63, -1.811, -13.886], [-4.891, -1.814, -13.88], [-4.873, -6.523, -13.877], [-7.641, -6.522, -13.879], [-7.641, -11.227, -13.856], [-4.875, -11.225, -13.853], [-3.472, -8.886, -13.855], [-9.043, -8.886, -13.853], [-10.433, -6.508, -13.86], [-2.082, -1.821, -13.77], [-6.266, -2.686, -11.877], [-8.969, -7.092, -11.811], [-3.545, -7.092, -11.81], [-3.838, -0.93, -11.774], [-8.683, -0.929, -11.774], [-2.084, -3.702, -11.712], [-6.258, -5.661, -11.715], [-10.434, -9.845, -11.701], [-6.261, -10.288, -11.676], [-6.264, -2.725, -9.48], [-8.424, -7.462, -9.389], [-4.096, -7.46, -9.389], [-4.132, -1.402, -9.312], [-8.396, -1.4, -9.312], [-6.259, -8.737, -9.444], [-2.088, -2.762, -9.213], [-10.436, -8.859, -9.186], [-8.316, -6.006, -7.316], [-4.209, -6.007, -7.315], [-4.104, -0.071, -7.25], [-8.421, -0.07, -7.25], [-6.262, -4.381, -7.418], [-6.263, -10.261, -7.32], [-2.086, -4.491, -7.294], [-10.438, -10.455, -7.204], [-8.351, -7.381, -5.22], [-10.439, -8.755, -5.22], [-4.176, -7.381, -5.22], [-6.264, -8.755, -5.22], [-4.176, -1.476, -5.22], [-6.264, -2.85, -5.22], [-8.351, -1.476, -5.22], [-2.088, -2.85, -5.22], [-8.351, -6.008, -3.132], [-10.439, -10.334, -3.132], [-4.176, -6.008, -3.132], [-6.264, -10.334, -3.132], [-4.176, -0.103, -3.132], [-6.264, -4.429, -3.132], [-8.351, -0.103, -3.132], [-2.088, -4.429, -3.132], [-8.351, -7.381, -1.044], [-10.439, -8.755, -1.044], [-4.176, -7.381, -1.044], [-6.264, -8.755, -1.044], [-4.176, -1.476, -1.044], [-6.264, -2.85, -1.044], [-8.351, -1.476, -1.044], [-2.088, -2.85, -1.044], [-8.351, -6.008, 1.044], [-10.439, -10.334, 1.044], [-4.176, -6.008, 1.044], [-6.264, -10.334, 1.044], [-4.176, -0.103, 1.044], [-6.264, -4.429, 1.044], [-8.351, -0.103, 1.044], [-2.088, -4.429, 1.044], [-8.351, -7.381, 3.132], [-10.439, -8.755, 3.132], [-4.176, -7.381, 3.132], [-6.264, -8.755, 3.132], [-4.176, -1.476, 3.132], [-6.264, -2.85, 3.132], [-8.351, -1.476, 3.132], [-2.088, -2.85, 3.132], [-8.351, -6.008, 5.22], [-10.439, -10.334, 5.22], [-4.176, -6.008, 5.22], [-6.264, -10.334, 5.22], [-4.176, -0.103, 5.22], [-6.264, -4.429, 5.22], [-8.351, -0.103, 5.22], [-2.088, -4.429, 5.22], [-4.156, -7.428, 7.22], [-8.359, -7.438, 7.273], [-8.377, -1.452, 7.331], [-4.161, -1.393, 7.351], [-6.26, -2.777, 7.277], [-6.235, -8.787, 7.334], [-2.129, -2.882, 7.354], [-10.446, -8.826, 7.362], [-6.241, -4.595, 9.194], [-8.21, 0.139, 9.272], [-8.401, -11.557, 9.303], [-8.417, -6.04, 9.334], [-4.326, -6.402, 9.484], [-2.275, -4.636, 9.4], [-6.164, -10.141, 9.579], [-10.435, -9.989, 9.696], [-6.164, -2.861, 11.058], [-5.368, -8.006, 11.161], [-2.09, -2.71, 11.147], [-4.22, -1.359, 11.234], [-8.235, -1.499, 11.233], [-7.719, -7.071, 11.61], [-10.586, -10.118, 13.437], [-6.364, -11.165, 13.464], [-4.951, -8.599, 13.535], [-5.357, -3.879, 13.527], [-1.833, -3.76, 13.566], [-4.688, -0.898, 13.634], [-8.134, -8.459, 13.63], [-7.734, -5.673, 13.653], [-8.013, -1.044, 13.637], [-3.334, -6.524, 13.675], [-6.363, -0.028, 15.633], [-3.575, -4.747, 15.43], [-6.369, -9.454, 15.614], [-4.939, -7.114, 15.696], [-9.188, -9.468, 15.724], [-3.557, -9.472, 15.714], [-4.981, -2.376, 15.716], [-0.807, -0.048, 15.717], [-3.554, -0.035, 15.727], [-6.399, -4.774, 15.746], [-9.107, -4.767, 15.746], [-10.529, -7.117, 15.746], [-7.767, -2.383, 15.742], [-7.762, -7.109, 15.757], [-2.176, -2.376, 15.76], [-3.569, -6.33, 17.799], [-11.924, -11.074, 17.794], [-9.154, -11.075, 17.803], [-6.369, -1.621, 17.812], [-2.203, -3.985, 17.805], [-4.981, -8.702, 17.794], [-4.958, -3.988, 17.806], [-6.359, -11.05, 17.809], [-10.541, -8.707, 17.821], [-7.749, -8.716, 17.823], [-0.788, -1.62, 17.828], [-3.584, -1.626, 17.83], [-7.753, -3.981, 17.843], [-6.338, -6.351, 17.831], [-9.156, -6.344, 17.843], [-0.795, -0.044, 19.94], [-3.576, -0.04, 19.941], [-2.185, -2.415, 19.958], [-6.364, -0.049, 19.94], [-4.974, -2.413, 19.952], [-3.58, -4.772, 19.939], [-7.751, -2.407, 19.956], [-6.352, -4.766, 19.953], [-4.956, -7.141, 19.95], [-9.153, -4.764, 19.96], [-7.749, -7.138, 19.944], [-6.356, -9.493, 19.939], [-10.549, -7.137, 19.959], [-9.148, -9.497, 19.945], [-3.584, -9.498, 19.944], [-0.795, -1.622, 22.116], [-3.576, -1.622, 22.101], [-2.184, -3.985, 22.119], [-6.36, -1.624, 22.116], [-4.971, -3.986, 22.116], [-3.58, -6.348, 22.12], [-7.752, -3.985, 22.113], [-6.357, -6.346, 22.095], [-4.968, -8.711, 22.109], [-9.14, -6.349, 22.106], [-7.753, -8.712, 22.106], [-6.362, -11.075, 22.112], [-10.539, -8.713, 22.106], [-9.145, -11.076, 22.108], [-11.93, -11.077, 22.113], [-0.801, -0.047, 24.286], [-3.568, -0.05, 24.287], [-2.186, -2.409, 24.289], [-6.358, -0.049, 24.272], [-4.97, -2.413, 24.292], [-3.588, -4.765, 24.269], [-7.752, -2.412, 24.29], [-6.361, -4.773, 24.29], [-4.974, -7.137, 24.276], [-9.131, -4.767, 24.282], [-7.741, -7.139, 24.272], [-6.361, -9.502, 24.283], [-10.538, -7.133, 24.269], [-9.139, -9.498, 24.275], [-3.582, -9.502, 24.277]]}}], "notes_on_the_results": {"notes": ["at electron barriers under 0.19 eV the Fermi level is inside r²SCAN's own conduction band, whose electrons may hold the barrier up"]}, "run_times": ["structure search with the learned potential PET-MAD, 3 runs (157 to 210 atoms): 929 to 1,239 s each on 16 vCPUs (AMD EPYC).", "r²SCAN relaxation in our DFT code (210 atoms): 293 s on 60 vCPUs (Intel Xeon).", "r²SCAN single point in our DFT code (210 atoms): 853 s on 60 vCPUs (Intel Xeon)."]}